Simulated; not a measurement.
{"material": "amorphous Zr₆₃Al₂₂Cu₁₅", "nominal_atomic_percent": {"Al": 22.0, "Cu": 15.0, "Zr": 63.0}, "how_its_cells_were_made": "The learned potential PET-MAD-S 1.6 cooled 6 melts of about 100 atoms (starting temperature 2200 to 2400 K) at 24 to 26 K/ps, with its pressure corrected to DFT's, to 45% of their starting temperature, and then to 300 K in a few ps. VASP, in r²SCAN at one k-point, without spin, then relaxed each glass's atoms and volume at 0 K. So fast a quench leaves more disorder than a real glass has, and the composition may really crystallise or unmix.", "cells": 6, "density": {"method": "The volume that VASP's r²SCAN gave after the learned potential's quench.", "known_error": "Against 31 measured amorphous metals it was 3% high on average, and its root-mean-square error in a change was 9%.", "g_per_cm3": 6.08}, "resistivity": {"method": "Calculated by the Kubo–Greenwood formula, in r²SCAN without spin, by our plane-wave PAW DFT code, at 500 eV on a shifted 3×3×3 mesh. The formula's delta function is broadened to a half-width of 0.1 eV at 1/e of its height. The cells' conductivities are averaged over the axes and then over the cells. The structure is VASP's relaxed one, with no thermal motion, so the temperature enters only by the Fermi function. Spin–orbit coupling, localisation beyond the cell, and a real sample's impurities, voids and surfaces are left out.", "known_error": "It narrowly missed our bar on 93 measured amorphous metals with under 40% of Mn, Fe and Co. It was about 10% low on average, and the root-mean-square error of the logarithm was 26% (32% among films), against 53% for one constant. By a split made afterwards, the 71 that are based on transition metals give 21% against 28%, with 83% of clearly different pairs in the right order, where our bar is 85%. All ten that measure over 300 µΩ cm came out at 0.4 to 0.7 of that. Only one of the 93 held nitrogen, and none was a boride or phosphide of an early transition metal.", "numerical_tests": "In tests on other cells, a 4×4×4 mesh moved seven resistivities by −2 to +7%. In PBEsol, 200 atoms moved three glasses' by about 1%, and raised a better conductor's by 19%. Our own sum on VASP's matrix elements agreed within 3% in three cells, in r²SCAN and PBEsol.", "cautions": ["Some of these results are doubtful; see the notes after them."], "at_300_k_microohm_cm": 175.0, "its_standard_error_over_the_cells": 3.0, "by_cell_microohm_cm": {"1": 171.0, "2": 182.0, "3": 186.0, "4": 174.0, "5": 169.0, "6": 167.0}, "at_other_broadenings_microohm_cm": {"0.05 eV": 182.0, "0.2 eV": 169.0, "0.4 eV": 163.0}, "notes_on_the_results": {"cautions": ["In cell 4, the program found no broadening at which the conductivity is level at 300 K.", "Among the checked alloys that were calculated at 100 to 200 µΩ cm, one constant did as well as this method (22%), so a small difference from another such alloy may not be real."]}}, "thermal_conductivity": {"method": "The electrons' part is from the same Kubo–Greenwood sums, in r²SCAN without spin, by our plane-wave PAW DFT code. The vibrations' part is by the harmonic theory of Allen and Feldman, in r²SCAN without spin, by our plane-wave PAW DFT code. That relaxed the atoms of cells 1 and 2 again, and found the force constants by perturbation theory, at 500 eV and Γ with the levels smeared by 0.2 eV. They were interpolated to 4×4×4 wavevectors, and the theory's delta function was given a standard deviation of 0.5 to 0.51 meV. The structure is frozen at every temperature. Anharmonicity and the long free paths of sound waves are left out.", "known_error": "It failed our check on 17 totals from laboratories, with a root-mean-square error of the logarithm of 44%, against 42% for a guess from one resistivity for all. Without one paper's three Fe–Sn films, whose values are indirect, those are 27 and 39%. By a split made afterwards, the seven non-magnetic ones, all bulk glasses of Zr or Pd, give 9 and 15%, but are too few to judge by. The electrons' part has the resistivity's error. In five non-magnetic glasses the vibrations' part was 0.4 to 0.8 of what the measured total leaves after the Wiedemann–Franz law. Only room temperature was compared.", "total_at_300_k_w_per_m_k": 4.73, "electrons_part_at_300_k_w_per_m_k": 4.2, "their_lorenz_number_v2_per_k2": 2.45e-08, "vibrations_part_at_300_k_w_per_m_k": 0.53, "total_by_temperature_w_per_m_k": {"100 K": 1.83, "150 K": 2.59, "200 K": 3.32, "250 K": 4.03, "300 K": 4.73, "400 K": 6.14, "500 K": 7.58, "600 K": 9.05}}, "thermopower": {"method": "The same Kubo–Greenwood sums, in r²SCAN without spin, by our plane-wave PAW DFT code.", "known_error": "It isn't converged in the mesh or the broadening, and halving or doubling that flipped its sign in about a third of 270 alloys. In three papers' nine glasses, eight of them based on Ca or Ga, its sign was right, and its root-mean-square error was 4 µV/K, against 6 for guessing zero. It didn't follow their changes with composition.", "at_300_k_microvolt_per_k": 1.2, "its_standard_error_over_the_cells": 0.9, "at_other_broadenings_microvolt_per_k": {"0.05 eV": 1.7, "0.2 eV": 1.4}}, "density_of_states": {"method": "Our sums over the same levels, in r²SCAN without spin, by our plane-wave PAW DFT code, each broadened by exp(−x²/s²) with s = 0.15 eV, and counting both spins.", "known_error": "It wasn't checked against measurements. A measured Sommerfeld coefficient is larger than the bare one, by the electrons' coupling to vibrations and spins.", "at_the_fermi_level_per_ev_and_atom": 0.86, "bare_sommerfeld_coefficient_mj_per_k2_and_mole_of_atoms": 2.0, "by_depth_below_the_fermi_level_per_ev_and_atom": {"0.5 eV": 1.02, "1 eV": 1.03, "1.5 eV": 0.92, "2 eV": 0.75, "2.5 eV": 0.62, "3 eV": 0.74, "3.5 eV": 1.59, "4 eV": 1.23, "4.5 eV": 0.32, "5 eV": 0.21, "5.5 eV": 0.18, "6 eV": 0.16, "6.5 eV": 0.12, "7 eV": 0.14, "7.5 eV": 0.1, "8 eV": 0.07}}, "thermodynamics": {"method": "Our harmonic sums over the modes of cells 1 and 2, in r²SCAN without spin, by our plane-wave PAW DFT code, at constant volume and with no part for electrons or spins.", "known_error": "They weren't checked against measurements. They leave out anharmonicity, expansion, the glass transition and the configurational entropy.", "heat_capacity_j_per_g_k": {"100 K": 0.221, "150 K": 0.274, "200 K": 0.3, "250 K": 0.314, "300 K": 0.322, "400 K": 0.33, "500 K": 0.334, "600 K": 0.337}, "vibrational_entropy_at_300_k_j_per_k_and_mole_of_atoms": 34.9, "zero_point_energy_mev_per_atom": 30.5}, "run_times": ["r²SCAN ground state and Kubo–Greenwood sums in our DFT code, 6 runs (98 to 102 atoms): 268 to 356 s each on 16 vCPUs (AMD EPYC).", "r²SCAN relaxation, perturbation theory and Allen–Feldman sums in our DFT code, 2 runs (98 to 102 atoms): 2,753 to 3,299 s each on 16 vCPUs (AMD EPYC)."]}